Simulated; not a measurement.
{"material": "RuAl(110) on YAlO₃(001) (orthorhombic perovskite structure)", "family": "metal films on oxides and halides", "design": {"metal": "RuAl(110)", "substrate": "YAlO3(001)"}, "interface": "RuAl(110) on YAlO₃(001) (orthorhombic perovskite structure)", "metal_structure": "caesium chloride", "model": "A clean film on a clean face, at 0 K. It is strained to a common cell with at least six of its atoms to a layer, and never to a smaller one or a multiple of that, even where the two lattices match, so it usually meets the face at many different sites. The work of adhesion is the work to part them, or twice the metal's surface energy if that is less. The contact angle follows from it by the Young–Dupré equation.", "method": "r²SCAN+rVV10 with PAW at 450 eV, in the DFT code. The learned potential PET-MAD searched for the face's reconstruction and the film's placing, and DFT relaxed the lowest that it found, with the ceramic's lower half held and the film's outer layers rigid. There is no dipole correction. Each material's crystal and surface energy, and an insulator's band edges, were calculated once beforehand, and aren't among this design's timed runs.", "check_against_measurements": {"summary": "The work of adhesion was compared with published wetting, mostly read at second hand (Harding 1970, Ogino 1973, Li 1992, Gladkikh 2015, and others). Nearly all is of liquid drops, whose works were divided by 0.78, the median ratio of the liquids' measured tensions to the calculated surface energies. On 46 pairs, changes were 0.73 J/m² off, against 0.84 for predicting none, but changes of substrate alone were no better than predicting none, and Fe, Co and Ni on silica came out about 1 J/m² too low. So the least change is supported only for a change of metal. A single contact angle, fitted to all pairs, does better, at 0.60. Pairs that reacted in the laboratory were left out, though some are allowed here, such as Ti on MgO. The angle was not scored, and the height and the barrier are unchecked. Three pairs that were found later, on Y₂O₃ and BaTiO₃, were missed by 0.4 to 0.6 J/m², and leave those figures nearly as they are. Only 16 of the listed crystals were compared, so the rest are unchecked, as are films of Sb, Bi and compounds.", "properties": {"work of adhesion": {"bar": "missed, with an error in a change of 0.73 J/m² where at most 0.45 was allowed, and 73% of signs right where 80% were needed", "least_change_taken_as_resolved": "0.8 J/m²"}}, "failed": {"a work of adhesion's change between two substrates": "an error in a change of 0.68 J/m², against a bar of 0.45 and 0.60 for predicting no change"}}, "warnings": ["The film is perfectly ordered, and none of its elements is let gather at a face. Its contact angle is only formal."], "work_of_adhesion_J_per_m2": 1.77, "work_to_part_J_per_m2": 1.77, "work_to_part_before_sides_relax_J_per_m2": 2.37, "work_to_part_by_PET_MAD_J_per_m2": 1.46, "given_back_as_sides_relax_J_per_m2": {"film": 0.23, "ceramic": 0.37}, "contact_angle_degrees": 110, "metal_surface_energy_J_per_m2": 2.7, "ceramic_surface_energy_mean_of_both_faces_J_per_m2": 2.05, "first_layer_above_highest_ceramic_atom_angstrom": 1.74, "first_layer_to_nearest_ceramic_atom": {"Al–O": {"least_angstrom": 1.89, "mean_angstrom": 2.81, "film_atoms": 3, "film_atoms_near_the_least": 1, "near_means_within_angstrom": 0.35}, "Al–Y": {"least_angstrom": 2.96, "mean_angstrom": 3.33, "film_atoms": 3, "film_atoms_near_the_least": 1, "near_means_within_angstrom": 0.35}, "Al–Al": {"least_angstrom": 2.89, "mean_angstrom": 3.53, "film_atoms": 3, "film_atoms_near_the_least": 1, "near_means_within_angstrom": 0.35}, "Ru–O": {"least_angstrom": 2.06, "mean_angstrom": 2.27, "film_atoms": 3, "film_atoms_near_the_least": 2, "near_means_within_angstrom": 0.35}, "Ru–Y": {"least_angstrom": 2.97, "mean_angstrom": 3.29, "film_atoms": 3, "film_atoms_near_the_least": 2, "near_means_within_angstrom": 0.35}, "Ru–Al": {"least_angstrom": 3.21, "mean_angstrom": 3.31, "film_atoms": 3, "film_atoms_near_the_least": 3, "near_means_within_angstrom": 0.35}}, "in_the_top_angstrom_of_a_cell_of_the_bare_face": "3 O, 2 Y and 2 Al", "area_angstrom2": 39.1, "film_principal_strains": [0.0299, 0.0096], "angle_as_laid_between_film_shortest_in_plane_bond_and_face_shortest_repeat_degrees": 0.0, "k_mesh": [5, 4, 1], "electron_barrier_with_HSE06_edges_eV": 3.5, "ceramic_HSE06_gap_on_its_mesh_eV": 7.38, "barrier_range_over_the_middle_atoms_eV": 0.54, "barrier_definition": "The bulk's HSE06 conduction edge, lined up on the electrostatic potential at the slab's middle atoms, less the slab's r²SCAN+rVV10 Fermi level. The range is the span of those atoms' line-ups. That span is between single sites of a thin, relaxed slab, and isn't the mean's error. In 173 test designs the innermost atoms alone moved the mean by at most about 0.25 eV.", "bulk_HSE06_and_r2SCAN_edges_seconds_on_16_CPUs": 37, "crystals": ["YAlO₃ is indexed in Pnma, with a = 5.310 Å, b = 7.362 Å, c = 5.168 Å, as DFT relaxed it. It started from the Materials Project's entry mp-3792, which PET-MAD relaxed first.", "RuAl is indexed in Pm-3m, with a = 2.977 Å, as DFT relaxed it. It started from the Crystallography Open Database's entry 1527371, which PET-MAD relaxed first."], "structure_relaxed_by_PET_MAD": {"cell_angstrom": [[5.31, 0.0, 0.0], [0.0, 7.362, 0.0], [0.0, 0.0, 28.743]], "elements": ["O", "O", "O", "Y", "Al", "Al", "Y", "O", "O", "O", "O", "O", "O", "Y", "Al", "Al", "Y", "O", "O", "O", "O", "O", "O", "Y", "Al", "Al", "Y", "O", "O", "O", "O", "O", "O", "Y", "Al", "Al", "Y", "O", "O", "O", "Al", "Al", "Al", "Ru", "Ru", "Ru", "Al", "Al", "Al", "Ru", "Ru", "Ru", "Al", "Al", "Al", "Ru", "Ru", "Ru", "Al", "Al", "Al", "Ru", "Ru", "Ru"], "positions_angstrom": [[4.372, 0.128, 5.5], [4.372, 3.552, 5.5], [2.663, 5.521, 6.019], [0.112, 1.84, 6.329], [2.821, 7.311, 6.464], [2.821, 3.731, 6.464], [5.104, 5.521, 6.278], [2.458, 1.84, 6.543], [1.14, 3.955, 7.418], [1.14, 7.088, 7.418], [3.743, 7.078, 8.01], [3.744, 3.965, 8.01], [5.176, 1.84, 8.546], [2.369, 5.521, 8.914], [0.015, 7.361, 8.976], [0.015, 3.682, 8.976], [2.898, 1.84, 9.026], [0.138, 5.521, 9.398], [1.557, 3.358, 10.051], [1.557, 0.323, 10.051], [4.227, 0.32, 10.555], [4.217, 3.362, 10.542], [2.795, 5.531, 11.157], [0.272, 1.852, 11.509], [2.649, 7.358, 11.603], [2.655, 3.695, 11.588], [5.035, 5.552, 11.604], [2.532, 1.843, 12.005], [1.057, 4.009, 12.54], [1.09, 7.061, 12.657], [3.738, 7.044, 13.203], [3.75, 4.006, 13.193], [5.132, 1.85, 13.784], [2.443, 5.514, 14.342], [0.02, 7.349, 14.172], [0.076, 3.702, 14.06], [2.875, 1.813, 14.237], [0.111, 5.51, 14.623], [1.632, 3.432, 14.938], [1.55, 0.262, 15.24], [2.556, 5.448, 17.27], [4.286, 2.972, 17.076], [6.044, 7.893, 16.934], [5.068, 5.374, 16.805], [1.659, 3.132, 16.953], [3.419, 7.909, 16.884], [4.278, 6.671, 19.01], [6.012, 4.233, 19.043], [2.528, 9.108, 19.021], [3.402, 4.188, 19.14], [5.195, 9.108, 19.039], [1.582, 6.694, 19.073], [2.506, 5.437, 21.138], [4.276, 2.983, 21.138], [6.046, 7.891, 21.138], [5.161, 5.437, 21.138], [1.621, 2.983, 21.138], [3.391, 7.891, 21.138], [4.276, 6.664, 23.243], [6.046, 4.21, 23.243], [2.506, 9.118, 23.243], [3.391, 4.21, 23.243], [5.161, 9.118, 23.243], [1.621, 6.664, 23.243]]}, "structure_relaxed_by_DFT": {"cell_angstrom": [[5.31, 0.0, 0.0], [0.0, 7.362, 0.0], [0.0, 0.0, 28.743]], "elements": ["O", "O", "O", "Y", "Al", "Al", "Y", "O", "O", "O", "O", "O", "O", "Y", "Al", "Al", "Y", "O", "O", "O", "O", "O", "O", "Y", "Al", "Al", "Y", "O", "O", "O", "O", "O", "O", "Y", "Al", "Al", "Y", "O", "O", "O", "Al", "Al", "Al", "Ru", "Ru", "Ru", "Al", "Al", "Al", "Ru", "Ru", "Ru", "Al", "Al", "Al", "Ru", "Ru", "Ru", "Al", "Al", "Al", "Ru", "Ru", "Ru"], "positions_angstrom": [[4.372, 0.128, 5.5], [4.372, 3.552, 5.5], [2.663, 5.521, 6.019], [0.112, 1.84, 6.329], [2.821, 7.311, 6.464], [2.821, 3.731, 6.464], [5.104, 5.521, 6.278], [2.458, 1.84, 6.543], [1.14, 3.955, 7.418], [1.14, 7.088, 7.418], [3.743, 7.078, 8.01], [3.744, 3.965, 8.01], [5.176, 1.84, 8.546], [2.369, 5.521, 8.914], [0.015, 7.361, 8.976], [0.015, 3.682, 8.976], [2.898, 1.84, 9.026], [0.138, 5.521, 9.398], [1.557, 3.358, 10.051], [1.557, 0.323, 10.051], [4.224, 0.325, 10.536], [4.214, 3.361, 10.524], [2.788, 5.533, 11.141], [0.271, 1.852, 11.511], [2.652, 7.362, 11.595], [2.66, 3.692, 11.583], [5.028, 5.553, 11.611], [2.532, 1.844, 11.993], [1.065, 4.016, 12.525], [1.091, 7.061, 12.645], [3.739, 7.046, 13.168], [3.756, 4.008, 13.158], [5.133, 1.852, 13.767], [2.413, 5.513, 14.273], [0.02, 7.351, 14.15], [0.082, 3.702, 14.038], [2.873, 1.805, 14.234], [0.103, 5.508, 14.583], [1.636, 3.434, 14.915], [1.562, 0.242, 15.227], [2.552, 5.458, 17.231], [4.292, 2.958, 17.054], [6.042, 7.873, 16.902], [5.055, 5.356, 16.77], [1.667, 3.118, 16.954], [3.447, 7.913, 16.864], [4.284, 6.662, 18.983], [6.01, 4.24, 19.012], [2.543, 9.103, 18.999], [3.405, 4.182, 19.085], [5.216, 9.106, 18.996], [1.586, 6.69, 19.035], [2.518, 5.437, 21.091], [4.288, 2.983, 21.091], [6.058, 7.891, 21.091], [5.173, 5.437, 21.091], [1.633, 2.983, 21.091], [3.403, 7.891, 21.091], [4.288, 6.664, 23.196], [6.058, 4.21, 23.196], [2.518, 9.118, 23.196], [3.403, 4.21, 23.196], [5.173, 9.118, 23.196], [1.633, 6.664, 23.196]]}, "run_times": ["search of a film's placings with PET-MAD (64 atoms): 49 s on 16 vCPUs (AMD EPYC).", "r²SCAN+rVV10 relaxation of a slab, 5 runs (24 to 64 atoms): 40 to 85 s each on 16 vCPUs (AMD EPYC).", "r²SCAN+rVV10 levels of a slab (64 atoms): 29 s on 16 vCPUs (AMD EPYC)."]}